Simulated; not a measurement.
{"formula": "BiZr2O2", "space_group": "I4/mmm", "property": "surface energy and work function", "of": {"face": "(1 0 1)", "termination": "half a plane of Bi, with O at 0.89 Å beneath it as cut"}, "method": {"name": "r²SCAN on a slab", "program": "dft", "known_error": "In our r²SCAN tests, work functions were 0.2 eV too low on average and up to 0.7 (37 faces of 16 crystals), and five elements' mean surface energies within 21% of measurement; compounds' are untested."}, "notes": ["The surface stress is rough: in our test on one face of a metal, it went from 0.8 to 1.9 N/m with the mesh and the thickness.", "The cut leaves half of one plane on each side, and a face that ends in a whole plane can have very different values.", "The slab is bare and stoichiometric. A learned potential (PET-OMat) chose its cut and starting positions, from which r²SCAN relaxed it. A reconstruction may have been missed, and no other thickness was tried.", "The values leave out spin–orbit coupling."], "values": {"surface_energy_J_per_m2": 1.14, "work_function_eV": 3.94, "tensile_surface_stress_averaged_over_directions_N_per_m": 2.1, "outer_atoms_move_out_from_slab_middle_A": {"Bi": -0.01}}, "structure": {"cell": {"a": 3.762, "c": 11.509}, "sites": [["Bi", "2a", 0, 0, 0], ["Zr", "4e", 0, 0, 0.3476], ["O", "4d", 0, 0.5, 0.25]], "relaxed_in": "r²SCAN", "starting_structure": "a calculated one from the Alexandria database", "slab": {"atoms": 40, "thickness_A": 14.3, "surface_cell": {"a": 6.34, "b": 7.52, "gamma": 72.7}}}, "ground_state": {"method": "r²SCAN", "program": "dft", "energy_above_hull_meV_per_atom": 67, "magnetic_order": "none"}, "notes_on_the_results": {"notes": ["The cut breaks 17.6 Bi–Zr (3.19 Å), 17.6 Zr–Zr (3.48 to 3.76 Å) and 8.8 Zr–O (2.19 Å) bonds per nm², for the two new faces together.", "Another cut of this face gives 1.29 J/m²."]}, "run_times": {"this_property": ["The learned potential PET-OMat, first guess at the structure, which DFT may not use (5 atoms): 9 s on 4 vCPUs (AMD EPYC).", "The learned potential PET-OMat, screening and relaxations of candidate slabs, 3 runs (at most 112 atoms): from 31 s (1 face) to 2.0 min (12 faces) on 16 vCPUs (AMD EPYC), summing to 3.1 min.", "r²SCAN relaxation in a fixed cell, 2 runs (30 atoms, 50 k-points, cell with vacuum): 36 s (6 steps) and 64 s (7 steps) on 16 vCPUs (AMD EPYC).", "r²SCAN single point, 2 runs: 34 s (30 atoms, 120 k-points, cell with vacuum) and 35 s (10 atoms, 1,440 k-points) on 16 vCPUs (AMD EPYC).", "r²SCAN single point (30 atoms, 105 k-points, cell with vacuum): 4 s on one H100 GPU.", "r²SCAN single point (5 atoms, 2,625 k-points): 27 s on 4 vCPUs (AMD EPYC 9R45).", "r²SCAN relaxation in a fixed cell, 2 runs (cell with vacuum): 42 s (20 atoms, 60 k-points, 7 steps) and 46 s (40 atoms, 30 k-points, 6 steps) on 16 vCPUs.", "r²SCAN single point, 3 runs: from 39 s (20 atoms, 135 k-points, cell with vacuum) to 2.4 min (40 atoms, 72 k-points, cell with vacuum) on 16 vCPUs (Intel Xeon), summing to 3.9 min.", "r²SCAN single point (5 atoms, 2,565 k-points): 83 s on 4 vCPUs (Intel Xeon).", "Together these used 3.1 vCPU-hours and 4 s of an H100.", "These runs were for 4 cuts of its faces together."]}}